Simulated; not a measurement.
{"formula": "Cs2U3S8", "space_group": "C2/m", "property": "effective masses", "method": {"name": "r²SCAN+rVV10 without spin–orbit coupling or phonons, as the bare bands' conductivity masses, averaged over each edge's carriers at 300 K", "program": "The DFT code and BoltzTraP2 26.3.1", "known_error": "We have no test on magnets or on f bands, whose masses depend strongly on the functional."}, "notes": ["A carrier's mass is the harmonic mean over directions.", "The distance to the next band is the least at one k-point, among the states within 0.1 eV of the edge.", "A density-of-states mass is that of one band with both spins which would hold as many carriers.", "The moments are held in their order, which a real crystal may have lost at 300 K. Another order, even of nearly the same energy, can halve or double a heavy mass.", "Values are capped at 50 mₑ. A heavier mass is only rough, and the interpolation's noise can make it far too light.", "In reality an actinide's 5f bands are much changed by spin–orbit coupling and by correlation, which are left out, so the figures for any edge that is made of them are only a rough guide.", "Coordinates of k are in the reciprocal axes of the conventional cell.", "The remaining notes are on the crystal's structure and ground state.", "A partly filled 5f shell has several states in r²SCAN, and a calculation can end in one that is up to 0.1 eV per atom above the lowest, with another gap and another ranking of the magnetic orders.", "The ground state's moments on uranium are the spins alone, without the orbital moments that spin–orbit coupling brings. The real moments on uranium, and their order, may be quite different, or they may vanish.", "r²SCAN puts the filled 5f levels of uranium too high and the empty ones too low, so the real gap may be much wider than r²SCAN's.", "The ground state's two gaps alone don't show whether spin–orbit coupling has inverted the bands.", "r²SCAN+rVV10 can choose the wrong magnetic order, or give one to a crystal that really has none."], "caution": "Some of these results are doubtful; see the notes after them.", "values": {"electron_mass_mₑ": 1.1, "electron_masses_by_direction_mₑ": {"along b": 0.38, "along c": "over 50", "normal to the bc plane": "over 50"}, "electron_density_of_states_mass_mₑ": 3.7, "effective_density_of_conduction_states_at_300_K_per_cm3": 1.8e+20, "conduction_bottom_at": "zone-boundary point k = (0.5, 0.5, −0.5)", "distance_to_the_next_conduction_band_of_its_spin_eV": 0.25, "distance_to_the_conduction_bottom_of_the_other_spin_eV": 0.32, "hole_mass_mₑ": 1.9, "hole_masses_by_direction_mₑ": {"along b": 0.65, "along c": 12, "normal to the bc plane": "over 50"}, "hole_density_of_states_mass_mₑ": 3.0, "effective_density_of_valence_states_at_300_K_per_cm3": 1.3e+20, "valence_top_at": "zone-boundary point k = (0.5, 0.5, −0.5)", "distance_to_the_next_valence_band_of_its_spin_eV": 0.44, "distance_to_the_valence_top_of_the_other_spin_eV": 0.75}, "structure": {"cell": {"a": 16.423, "b": 8.114, "c": 6.945, "beta": 107.65}, "sites": [["Cs", "4i", 0.2681, 0, 0.8327], ["U", "2a", 0, 0, 0], ["U", "4h", 0, 0.2588, 0.5], ["S", "4i", 0.0888, 0, 0.3939], ["S", "4i", 0.4008, 0, 0.5322], ["S", "8j", 0.0876, 0.2234, 0.8844]], "relaxed_in": "r²SCAN+rVV10", "starting_structure": "a calculated one from the Open Quantum Materials Database"}, "ground_state": {"method": "r²SCAN+rVV10", "program": "dft", "energy_above_hull_meV_per_atom": 38, "magnetic_order": "ferrimagnetic"}, "notes_on_the_results": {"notes": ["Electrons, whose edge lies at the zone-boundary point k = (0.5, 0.5, −0.5): 0.38 mₑ along b, 140 along c and 4500 normal to the bc plane, with a harmonic mean of 1.12. Their density-of-states mass, that of one band with both spins which would hold as many carriers as all their valleys do, is 3.74 mₑ. At the edge's own wavevector, the next band of its spin lies 0.44 eV higher. Among the states within 0.1 eV of the edge, that vertical distance falls to about 0.25 eV. The other spin's edge lies about 0.32 eV higher.", "Holes, whose edge lies at the zone-boundary point k = (0.5, 0.5, −0.5): 0.65 mₑ along b, 12.2 along c and 18000 normal to the bc plane, with a harmonic mean of 1.86. Their density-of-states mass, that of one band with both spins which would hold as many carriers as all their valleys do, is 3.03 mₑ. At the edge's own wavevector, the next band of its spin lies 0.55 eV lower. Among the states within 0.1 eV of the edge, that vertical distance falls to about 0.44 eV. The other spin's edge lies about 0.75 eV lower.", "The gap of these bands, 0.17 eV, is well under HSE06's, 0.52, so their edges may be other states than the real ones, or have other shapes.", "The remaining notes are on the crystal's structure and ground state.", "Against the structure on which the magnetic orders were first compared, the lowest one's relaxation shifts atoms by up to 0.06 Å."]}, "run_times": {"this_property": ["r²SCAN+rVV10 single point with band energies, 6 runs (13 atoms, 84 k-points, spin-polarised): from 12 s (bands at 2 k-points) to 1.9 min (bands at 320 k-points) on 16 vCPUs, summing to 5.1 min.", "BoltzTraP2, band interpolation and Boltzmann transport (13 atoms, 6 bands, 525 irreducible k-points): 6 s on 4 vCPUs (AMD EPYC).", "Together these used 82 vCPU-minutes."]}}